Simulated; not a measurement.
{"formula": "Ag2Sn", "space_group": "C2/m", "property": "electric field gradients and quadrupole couplings", "method": {"name": "r²SCAN", "program": "dft", "known_error": "In our tests on 74 crystals, 83 quadrupole couplings of various elements lay typically 10% from the measured ones, and within 25% four times in five, though small ones can be far off."}, "notes": ["The gradients are for atoms at rest. Vzz is the tensor's principal value of largest size. A site's number counts its element's sites in the structure's order.", "Spin–orbit coupling is left out, which can move the gradients at and beside Sn. In our tests it moved some heavy elements' by next to nothing, and Bi's in Bi₂Se₃ by over half.", "The remaining notes are on the crystal's structure and ground state.", "r²SCAN puts grey tin, the reference for Sn, about 0.1 eV per atom too far below white tin, the metal (against the real difference in Mehl et al., arXiv:2010.07168). So a metal's formation energy can be about 0.1 eV too high for each Sn atom, as our fit to measured intermetallics also finds, with a wide scatter. That changes its energy above the hull only where elemental Sn is a competing phase."], "caution": "Some of these results are doubtful; see the notes after them.", "values": {"sites": {"Ag1": {"Vzz_1e21_V_per_m2": -2.53, "asymmetry": 0.54, "Vzz_axis": "towards a neighbouring Ag"}, "Ag2": {"Vzz_1e21_V_per_m2": -1.16, "asymmetry": 0.29, "Vzz_axis": "towards a neighbouring Sn"}, "Ag3": {"Vzz_1e21_V_per_m2": 2.03, "asymmetry": 0.85, "Vzz_axis": "along c (towards a neighbouring Sn)"}, "Sn": {"Vzz_1e21_V_per_m2": 5.77, "asymmetry": 0.83}}}, "structure": {"cell": {"a": 9.39, "b": 4.225, "c": 6.377, "beta": 109.58}, "sites": [["Ag", "2a", 0, 0, 0], ["Ag", "2c", 0, 0, 0.5], ["Ag", "4i", 0.3332, 0, 0.1642], ["Sn", "4i", 0.3366, 0, 0.69]], "relaxed_in": "r²SCAN", "starting_structure": "a calculated one from the Alexandria database"}, "ground_state": {"method": "r²SCAN", "program": "dft", "energy_above_hull_meV_per_atom": 87, "magnetic_order": "none"}, "notes_on_the_results": {"notes": ["At Ag2, a coarser mesh of k-points changes the gradient by 5%.", "By Löwdin's projections, Ag1's d orbitals hold 9.83 electrons, and dxy + dx²−y² − (dxz + dyz)/2 − dz² is 0.00, with z along the axis of Vzz; Ag2's d orbitals hold 9.84 electrons, and dxy + dx²−y² − (dxz + dyz)/2 − dz² is +0.03, with z along the axis of Vzz; Ag3's d orbitals hold 9.84 electrons, and dxy + dx²−y² − (dxz + dyz)/2 − dz² is 0.00, with z along the axis of Vzz. These counts move charge from anions to cations, so they compare only between sites with like neighbours, and to about 0.03 electron. A positive imbalance makes Vzz more positive, but uneven p orbitals, which aren't counted, often outweigh it.", "At Sn, a coarser mesh of k-points may change the gradient by up to a quarter, or by 0.04 × 10²¹ V/m² where it is small.", "Where the asymmetry is near 1, Vzz's sign and axis say little."]}, "run_times": {"this_property": ["r²SCAN single point with electric field gradients, 2 runs (6 atoms): 17 s (1,728 k-points) and 30 s (3,388 k-points) on 16 vCPUs (AMD EPYC).", "r²SCAN single point (6 atoms, 810 k-points): 61 s on 4 vCPUs (Intel Xeon).", "Together these used 17 vCPU-minutes."]}}